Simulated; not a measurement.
{"series": "Layers of Hf(Cp)* (Cp is cyclopentadienyl, C5H5), on the faces of conductors", "what_changes": "the face", "about": "These values are gathered from the members' own records, and the series may have further members that aren't given here. A pair of members is compared in the methods that have both. The methods disagree on it if two put it in opposite orders, each by more than any stated margin, and it's otherwise too close to tell if one is within that margin. Signs are counted likewise. A percentage is null where the mean size is within the margin. Agreement between methods doesn't show that they're right.", "quantities": [{"quantity": "the rise in the mean energy of a copy from a lone one to 1.5 a nm², with the layer's energy taken as linear between the calculated counts, in eV", "methods_and_checks": ["Plane-wave PAW DFT. rev-vdW-DF2 made the structures and vibrations, from starts that learned potentials proposed, and r²SCAN+rVV10, optB88-vdW and RPBE are single points on those structures. optB88-vdW is close kin to rev-vdW-DF2, so their agreement shows little. RPBE has no dispersion, so it binds large fragments too weakly, to the slab and to each other. A star marks what is adsorbed. Energies are electronic, with no zero-point energy unless they say so. PET-MAD ran with D3 dispersion. Each layer is the lowest that was found with every copy whole and touching the slab, and with no atom of the slab over about 1.8 Å from its site. It has to repeat with the cell, so an order that doesn't fit is missed. Copies may not come within bonding distance, of about 1.25 single bonds, except by metal, Si or B atoms, or as bare P. Nothing here tests a layer against breaking up, or against a compound of the film. Against the 7 densest layers seen in vacuum on Ru and Rh, the mean absolute error was 0.10 of a layer (17% of the mean size) in rev-vdW-DF2, 0.14 (23%) in r²SCAN+rVV10, 0.10 (17%) in optB88-vdW and 0.08 (14%) in RPBE. Ours end where one more molecule binds by under 30 kT, partly at assumed temperatures, and Cl's and Br's were 56% and 31% too dense in rev-vdW-DF2, though slow sticking may limit the measured ones. Against 2 measured falls of binding with coverage on Ru, the mean absolute error was 0.18 eV (41% of the mean size) in rev-vdW-DF2, 0.15 (34%) in r²SCAN+rVV10, 0.18 (40%) in optB88-vdW and 0.07 (16%) in RPBE. So rev-vdW-DF2 met our pass mark (20% in the layers, and 0.2 eV and 50% in the falls). No measured case was of a large ligand, or on Mo or a compound."], "members": [{"member": "HfN(100)", "note": "Its own record lists doubts.", "rev-vdW-DF2": -0.71, "r²SCAN+rVV10": -0.61, "optB88-vdW": -0.67, "RPBE": -0.29}, {"member": "HfSi(210)", "rev-vdW-DF2": -0.1, "r²SCAN+rVV10": -0.15, "optB88-vdW": -0.11, "RPBE": 0.09}], "agreement": {"margin": 0.03, "all methods but RPBE": {"on_each_member's_sign": {"agree": 2, "disagree": 0}, "on_each_pair's_order": {"agree": 1, "disagree": 0}}, "all methods": {"on_each_member's_sign": {"agree": 1, "disagree": 1}, "on_each_pair's_order": {"agree": 1, "disagree": 0}}, "r²SCAN+rVV10 against rev-vdW-DF2": {"on_each_member's_sign": {"agree": 2, "disagree": 0}, "on_each_pair's_order": {"agree": 1, "disagree": 0}, "mean_difference": 0.025, "mean_absolute_difference_as_percent_of_the_mean_size": 18.5, "mean_absolute_difference_in_changes_between_members_as_percent_of_their_mean_size": 24.6}, "optB88-vdW against rev-vdW-DF2": {"on_each_member's_sign": {"agree": 2, "disagree": 0}, "on_each_pair's_order": {"agree": 1, "disagree": 0}, "mean_difference": 0.015, "mean_absolute_difference_as_percent_of_the_mean_size": 6.2, "mean_absolute_difference_in_changes_between_members_as_percent_of_their_mean_size": 8.2}, "RPBE against rev-vdW-DF2": {"on_each_member's_sign": {"agree": 1, "disagree": 1}, "on_each_pair's_order": {"agree": 1, "disagree": 0}, "mean_difference": 0.305, "mean_absolute_difference_as_percent_of_the_mean_size": 75.3, "mean_absolute_difference_in_changes_between_members_as_percent_of_their_mean_size": 37.7}}}]}